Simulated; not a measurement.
{"what": "Modifying a surface, as before an etch: added F, on Ir(111), with a quarter layer of O in fcc hollows (2×2)", "coverage": "12 F atoms in the cell, which is 11.8 per nm², or 3/4 for each (1×1) cell of the unreconstructed face", "series": "The coverage changes, through 4, 8, 12, 16 and 24 in the cell.", "method": "Plane-wave PAW DFT in our DFT code, with a smooth cutoff centred on 570 eV, a shifted 3×3 mesh, a dipole correction, and Gaussian smearing of 0.2 eV, extrapolated to zero. Slabs and gases were relaxed in r²SCAN+rVV10. RPBE and rev-vdW-DF2 are single points on the r²SCAN+rVV10 structures and lattice, and of those only rev-vdW-DF2 has dispersion. The cell keeps the untreated lattice, so a modified layer can be strained. Energies have no zero-point, thermal or spin–orbit terms, and none is a barrier. Each slab's energy had a search for lower electronic states, spin-polarised ones included. Each gas is the lowest of a few shapes, in each functional's own lowest spin, which needn't be the measured ground state.", "starting_surface": "Ir₆₄O₄, over 101.8 Å². The slab was cut from the bulk crystal, with 4 atomic layers. The lowest 2 are held at the bulk's places.", "search": "Basin hopping with short anneals, on the learned potentials PET-MAD-XS and PET-MAD-S (1.6), which have no spin, tried 13,931 structures, with the added atoms on the surface, in its bonds and beneath it. From the lowest, 400 more were tried on another learned potential. The lowest structures with other added elements were also tried here, first on a learned potential. The surface's own atoms could move, but none was added or lost. A structure didn't count if a molecule had come off, if two like added atoms had bonded, if one lay among the held atoms, or if it stood over 6 Å above the starting top. DFT calculated 20 of them and relaxed 6, with PET-MAD-S choosing the optimiser's steps. DFT ranked them without spin, apart from the few that had a search for lower states, and then tried 4 of the others again with spin. The lowest in this cell needn't be the real surface's form, nor one that it can reach.", "known_errors": "This kind's check against measurements passed for structures, and missed for energies and levels. In r²SCAN+rVV10, 25 bond lengths of adatoms on metals, Si and Ge were off by a mean 1.3% (0.03 Å), and the commonest site was right in all 30 layers, though for I on Ni(100) the lowest structure was a rebuilt one, and not the measured overlayer. It overbound H, O, Cl and I on metals by a mean 12% of the bond to the free atom (0.41 eV in 14 cases, against a mark of 8%), and by 28% in the four with a halogen. On those 14, rev-vdW-DF2 erred by 12% and RPBE by 5%. They take the lowest calculated coverage, which can be below the measured one. In r²SCAN+rVV10, eight changes of a work function, ionisation energy or electron affinity were off by a mean 38% (0.51 eV, against a mark of 25%), and 11 of 12 measured signs were right. The largest error was 87% (2.6 eV), for O on diamond, where the search found a rebuilt layer that the real surface needn't have. Against nine measured enthalpies of reactions among main-group gases, the bare electronic energies were off by a mean 2% (0.16 eV) in r²SCAN+rVV10, 8% in RPBE, 5% in rev-vdW-DF2 and 2% in HSE06. Against four of tungsten's fluorides, which also lack spin–orbit coupling, r²SCAN+rVV10 overbound by a mean 7% (0.9 eV). Removal energies haven't been checked against measurements, and aren't etch rates. They can jump by several eV between coverages, with how well the hole heals. Of about 1,600 whose remaining atoms another calculation also reached, a fifth were over 10% lower with the rest in its lowest known form. RPBE's removal energies can be far below the others'. In one test each on Si, TiN and HfO₂, relaxing the slabs in RPBE at its own volume raised them by 1, 5 and 19% (up to 0.65 eV), which closed under a fifth of that difference. A second search, twice as hard and from another seed, ended over 0.05 eV a cell above or below the first in 3 of 78 plain overlayers, and in 33 of 76 rebuilt layers. Those 33 differed by a median 3% of the mean reaction energy (0.04 eV), and four by over 10%. On the same structures and one k-point, VASP differed from our DFT code by a mean 0.7% in both 173 reaction energies (0.01 eV) and 100 removal energies (0.03 eV). Lower structures can still have been missed. A rebuilt layer's shift of levels depends on the structure that its search ended in, which all the methods share. In 76 such layers a second search moved it by a mean 22% (0.24 eV) in r²SCAN+rVV10, and by up to 2 eV, with a change of sign. It moved 78 plain overlayers' shifts by a mean 4%, and seven of those by 0.05 to 0.5 eV.", "doubts": ["Some of these results are doubtful; see the notes after them."], "lowest_structure_in_r²SCAN+rVV10": "Back bonds broken in the cell: 15. Added atoms that lie beneath a neighbour: 0. The starting surface's adsorbed O counts among its own atoms, so an O's hop to another site also breaks back bonds. Atoms other than H, N, O, S and halogens that lie over 1.2 Å from the starting places that they best match: 1 Ir (up to 2.4 Å; 1 lifted by over 1.5 Å, and at most 2.4). New bonds among the surface's own atoms: 6 Ir–O.", "reaction_energies_eV (negative is downhill)": [{"reaction": "1/2 F₂(g) → F(surface)", "mean_from_the_starting_surface": {"r²SCAN+rVV10": -2.31, "RPBE": -1.82, "rev-vdW-DF2": -2.13}, "methods_on_its_sign": "they agree", "mean_from_8_to_12_in_the_cell": {"r²SCAN+rVV10": -2.07, "RPBE": -1.64, "rev-vdW-DF2": -1.91}}, {"reaction": "F(g) → F(surface)", "mean_from_the_starting_surface": {"r²SCAN+rVV10": -3.17, "RPBE": -2.8, "rev-vdW-DF2": -3.31}, "methods_on_its_sign": "they agree"}, {"reaction": "HF(g) → F(surface) + 1/2 H₂(g)", "mean_from_the_starting_surface": {"r²SCAN+rVV10": 0.5, "RPBE": 0.88, "rev-vdW-DF2": 0.58}, "methods_on_its_sign": "they agree"}], "taking_off_an_atom": {"about": "The energy to take one atom of the surface into the gas, alone or with ligands from within 5 Å. PET-MAD-S ranked up to 12 unlike atoms that have enough within that reach, mostly with only their own and the nearest others, and DFT relaxed what the easiest of those left behind. That had no further search, so each value is an upper bound on its reaction's energy in this cell. A lone atom was taken from a modified site. Bonds and moves are net changes, since a like atom can drop into the hole. Only these products were tried.", "from_this_surface": [{"leaves_as": "IrF₃(g)", "its_unpaired_electrons_in_r²SCAN+rVV10": 2, "energy_eV": {"r²SCAN+rVV10": 3.85, "RPBE": 2.27, "rev-vdW-DF2": 3.71}, "methods_on_the_sign": "they agree", "bonds_cut": {"Ir–O": 3}, "its_ligands": "It had 3 of its 3 ligands already.", "atoms_tried": 10, "largest_move_of_the_rest_Å": 0.17}, {"leaves_as": "IrF₄(g)", "its_unpaired_electrons_in_r²SCAN+rVV10": 3, "energy_eV": {"r²SCAN+rVV10": 2.15, "RPBE": 0.46, "rev-vdW-DF2": 2.05}, "methods_on_the_sign": "they agree", "bonds_cut": {"Ir–O": 3, "Ir–F": 1}, "net_bonds_gained_by_the_rest": {"Ir–F": 1}, "its_ligands": "It had 3 of its 4 ligands, and took 1 from other atoms.", "atoms_tried": 10, "largest_move_of_the_rest_Å": 1.1}, {"leaves_as": "IrF₆(g)", "its_unpaired_electrons_in_r²SCAN+rVV10": 3, "energy_eV": {"r²SCAN+rVV10": 2.75, "RPBE": 0.41, "rev-vdW-DF2": 2.39}, "methods_on_the_sign": "they agree", "bonds_cut": {"Ir–O": 3, "Ir–F": 3}, "net_bonds_gained_by_the_rest": {"Ir–F": 1}, "its_ligands": "It had 3 of its 6 ligands, and took 3 from other atoms.", "atoms_tried": 8, "largest_move_of_the_rest_Å": 1.08}], "from_the_starting_surface": [{"leaves_as": "Ir(g)", "its_unpaired_electrons_in_r²SCAN+rVV10": 3, "energy_eV": {"r²SCAN+rVV10": 8.62, "RPBE": 7.22, "rev-vdW-DF2": 8.6}, "methods_on_the_sign": "they agree", "bonds_cut": {"Ir–Ir": 9}, "atoms_tried": 2, "largest_move_of_the_rest_Å": 0.04}]}, "the_modified_layer": {"about": "All in r²SCAN+rVV10, as means over each group. For the surface's own atoms, two numbers are the values before and after the modification. Bonds are judged by distance. A back bond joins two of the starting surface's atoms, other than H and terminal groups, and counts as broken once it's 25% longer or another atom has gone into it. ICOHP (more negative for a stronger covalent bond, and not a bond energy) and the bond order ICOBI come from our DFT code's own, still provisional projection, and compare only between bonds of the same elements. Bader's charges are left out where their basins are in doubt. Löwdin's depend on the projection, and show only trends.", "added_atoms": [{"atoms": "12 F, bonded to 1 Ir", "height_over_those_Å": 1.67, "Bader_charge_e": -0.49, "Löwdin_charge_e": -0.4, "F–Ir": {"length_Å": 1.886, "ICOHP_eV": -4.43, "ICOBI": 0.51}}], "lowest_and_highest_added_atom_over_the_starting_top_Å": [0.63, 2.27], "mean_distance_to_the_nearest_like_added_atom_Å": {"F": 2.64}, "the_surface's_atoms": [{"atoms": "9 Ir, bonded to 1 F of the added atoms", "rise_Å": -0.02, "Bader_charge_e": [0.17, 0.47], "change_of_Löwdin_charge_e": 0.27, "back_bonds_an_atom": {"before": 9.8, "kept": 9.1, "broken": 0.7}, "kept_back_bonds": {"to": "Ir, O", "length_Å": [2.709, 2.692], "ICOHP_eV": [-1.44, -1.47], "ICOBI": [0.256, 0.254]}}, {"atoms": "1 lifted Ir, bonded to 3 F of the added atoms", "rise_Å": 2.35, "Bader_charge_e": [0.23, 2.31], "change_of_Löwdin_charge_e": 1.61, "size_of_the_Hirshfeld_moment_μB": [0, 0.61], "back_bonds_an_atom": {"before": 10.0, "kept": 1.0, "broken": 9.0, "new": {"O": 2.0}}, "kept_back_bonds": {"to": "O", "length_Å": [2.026, 1.951], "ICOHP_eV": [-3.41, -4.4], "ICOBI": [0.437, 0.515]}}], "broken_back_bonds_in_the_cell": 15, "the_cell's_net_and_summed_absolute_moments_μB": {"after": [1.2, 1.7]}}, "levels_eV": {"work_function_before_and_after": {"r²SCAN+rVV10": [5.76, 8.63], "RPBE": [5.43, 8.14], "rev-vdW-DF2": [5.85, 8.49]}, "its_change": {"r²SCAN+rVV10": 2.87, "RPBE": 2.71, "rev-vdW-DF2": 2.65}}, "other_structures": {"others_that_r²SCAN+rVV10_relaxed_to_within_0.01_to_0.2_eV_a_cell": 3, "some_with_other_sites_or_bonds (which needn't be the next lowest)": [{"r²SCAN+rVV10_energy_above_this_one_eV_a_cell": 3.46, "added_atoms": "8 F bonded to 1 Ir; 4 F bonded to 2 Ir. Broken bonds of the surface's own: 0."}]}, "structure": {"about": "Relaxed in r²SCAN+rVV10, in Cartesian Å, and without its 32 deepest atoms.", "cell": [[10.844, 0.0, 0.0], [-5.422, 9.391, 0.0], [0.0, 0.0, 27.0]], "added": ["F 0.00 4.82 12.10", "F 1.34 7.13 12.01", "F -1.34 7.13 12.01", "F 0.00 0.96 10.58", "F 5.42 1.45 10.47", "F 8.13 1.56 10.47", "F 2.70 1.56 10.47", "F 6.85 3.95 10.47", "F 3.99 3.95 10.47", "F 3.85 8.41 10.46", "F -3.86 8.41 10.46", "F 5.42 6.24 10.45"], "others": ["Ir 0.00 6.32 10.99", "O 1.42 5.54 9.90", "O -1.42 5.54 9.90", "O 0.00 7.88 9.84", "O 0.00 3.17 9.73", "Ir 0.00 1.43 8.74", "Ir 1.41 3.98 8.61", "Ir -1.41 3.98 8.61", "Ir 5.42 1.55 8.59", "Ir 2.73 1.54 8.58", "Ir 8.11 1.54 8.58", "Ir 6.78 3.91 8.58", "Ir 4.06 3.91 8.58", "Ir 4.01 8.56 8.58", "Ir -4.02 8.56 8.58", "Ir 5.42 6.24 8.57", "Ir 1.35 8.59 8.56", "Ir -1.35 8.59 8.56", "Ir 2.68 6.27 8.56", "Ir -2.68 6.27 8.56", "Ir 1.34 2.35 6.47", "Ir -1.34 2.35 6.47", "Ir 5.42 9.39 6.47", "Ir 4.06 2.34 6.45", "Ir 6.78 2.34 6.45", "Ir 5.42 4.68 6.44", "Ir 2.70 0.00 6.43", "Ir 8.14 0.00 6.43", "Ir 4.07 7.04 6.43", "Ir 6.78 7.04 6.43", "Ir 2.71 4.68 6.40", "Ir 8.13 4.68 6.40", "Ir -1.35 7.05 6.39", "Ir 1.35 7.05 6.39", "Ir 5.42 0.01 6.38", "Ir 0.00 4.70 6.38"]}, "notes_on_the_results": {"doubts": ["It's magnetic in r²SCAN+rVV10 (1.7 μB over all atoms) but hardly or not at all in RPBE, so that may be r²SCAN's known excess of magnetism."]}, "run_times": ["r²SCAN+rVV10 relaxation of the starting surface in our DFT code, with other functionals' single points (68 atoms): 1,548 s on 16 vCPUs (AMD EPYC).", "r²SCAN+rVV10 relaxations of a gas in our DFT code, with other functionals' single points, 8 runs (1 to 7 atoms): 29 to 2,190 s each on 8 vCPUs (AMD EPYC).", "relaxations with the treatment undone, on the learned potential PET-MAD-S (1.6): 26 s on 32 vCPUs (Intel Xeon).", "r²SCAN+rVV10 relaxations of the surfaces that products leave behind, in our DFT code, with other functionals' single points, 3 runs (67 to 76 atoms): 1,244 to 7,093 s each on 32 vCPUs (AMD EPYC, AMD EPYC 9755, Intel Xeon).", "basin hopping on the learned potentials PET-MAD-XS and PET-MAD-S (1.6), 2 runs (80 atoms): 1,115 to 1,691 s each on 16 vCPUs (Intel Xeon).", "random changes to structures, with no calculation, 2 runs: 4 to 5 s each on 4 vCPUs (AMD EPYC, Intel Xeon).", "relaxations with a learned potential, and not DFT, 3 runs (80 atoms): 2 to 35 s each on one shared H100.", "r²SCAN+rVV10 relaxations of a coverage's candidates in our DFT code, with other functionals' single points, 2 runs (80 atoms): 6,836 to 27,862 s each on 32 vCPUs (Intel Xeon)."]}